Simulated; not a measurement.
{"title": "Selective deposition: binding and first reactions of MoF₆ [molybdenum hexafluoride] on bare Co(0001)", "notation": "A star marks what is bound to the surface.", "series": [{"series": "Selective deposition: MoF₆ [molybdenum hexafluoride] on each surface", "what_changes": "the surface"}, {"series": "Selective deposition: each precursor on bare Co(0001)", "what_changes": "the precursor"}], "method": {"slab": "The slab was cut from the bulk crystal, with 4 atomic layers. The lowest 2 are held at the bulk's places. For this record DFT relaxed all but the 32 held atoms of the slab's 64 (Co₆₄), in a periodic cell of 9.85 by 9.85 Å at 120° (0.84 nm²) that is 25 Å high.", "dft": "Plane-wave PAW DFT in our DFT code, with a cutoff of 570 eV (around which the plane waves fade out), a 3×3 mesh of k-points shifted from Γ by 0.5 and 0.5 of a step, Gaussian smearing of 0.2 eV and a dipole correction. Each gas is one molecule in a box, at the same cutoff. Structures were converged on r²SCAN+rVV10's own forces, to 0.03 eV/Å unless a doubt says otherwise, by our optimiser, in which a learned potential only chooses the next point. Each energy is then a single point with a search for lower electronic states, magnetic ones included. That search keeps the slab's magnetic order.", "search_for_poses": "Poses of the whole molecule were proposed by the learned potential PET-MAD-S 1.6.0, the learned potential PET-OMat-S 1.0.0 and another learned potential, from 320 starts and by brief heating. DFT relaxed 7 of the lowest. The bound state is the lowest that stayed whole, of those and of the reactions' own starts, and a lower one may exist.", "search_for_reactions": "The sorts of reaction were chosen by rule, from the molecule's groups and the face's sites. Each was searched with the potential PET-MAD (PET-MAD-S 1.6, learned from r²SCAN without spin), with D3(BJ) added, from many docked starts at a few sites of each kind and from the lowest poses, by climbing from half-made bonds and by driving them. DFT followed the likeliest paths of the likeliest sorts, going by their tops and by how firmly their products are held. A product is its own path's, and a lower one may lie at another site. A saddle has a negative curvature in DFT, and was followed down on both sides. No barrier was searched for between the gas, the bound state and a path's own start. A lower path, or another reaction altogether, may exist.", "warnings": "The optimiser's points go through the program's interface for dynamics, which can warn of a trajectory's energy whenever the search jumps to an unrelated structure. A real change of electronic state at a given structure shows against its single point, and is then listed as a doubt.", "states": "All of these are r²SCAN+rVV10's, unless a key names another method. An atom's number is its place in the cell, and a bonded neighbour is any atom within about 1.3 times the sum of the covalent radii, which at a saddle can be a mere contact. Energies count from the surface before the step, with any arriving gas far away. An imaginary wavenumber is from DFT's curvature along a direction that the optimiser's model gave, so its size is a lower limit. Atoms' moments are Hirshfeld's. Where a molecule has no bound empty level, its LUMO is a state of its box. A d band's centre is taken from 10 eV below the Fermi level to 5 eV above. The dipole is the whole cell's, and is positive where its positive end is on top. Lists of vibrations hold the other atoms still, and so can give a smaller imaginary one. Positions are those of the molecule and the atoms that hold it, with the vacuum along +z."}, "known_errors": ["This method's transition states missed our check against measurements: r²SCAN+rVV10 put 18 of 19, mostly of small molecules on silicon and metals, lower against the gas than experiments do, and was off by 0.38 eV on average (76% of their mean size, or 3.7 decades in a rate at 250 °C), and rev-vdW-DF2 by 0.30 eV (59%). A second check judged r²SCAN+rVV10's mean errors by pass marks that we fixed beforehand. Its measurements are mostly of small molecules, and its desorptions mostly of weakly bound ones, near 200 K. The 55 free-energy barriers to desorption from metals were 22% off, mostly too high, which passes, but is no better than guessing one value for all (rev-vdW-DF2 was 30% off, mostly too low, and misses). Without Au and Ag r²SCAN+rVV10's error is 32%, which would miss. The 31 on bare oxides and graphite were 18% off, which passes (rev-vdW-DF2 was 29% off, and misses). The 20 prefactors of desorption were 1.5 decades off, mostly too high, which only just passes, but is no better than guessing one value for all. The 16 free-energy barriers to a first reaction on metals were 26% off, mostly too low, which misses (rev-vdW-DF2 was 26% off, mostly too low, and misses). The 14 free-energy barriers to a layer's decomposition on metals were 51% off, mostly too high, which misses, and is no better than guessing one value for all (rev-vdW-DF2 was 50% off, and misses). The worst was four times too high, in a perfect layer that left its fragments no free site, and 3 more layers gave no value. The 10 chances that a precursor reacts at a collision were 4.2 decades off, too high in 8, which misses, and is no better than guessing one value for all (rev-vdW-DF2 was 4.0 decades off, too high in 8, and misses). About half of those references are our estimates from the dose that saturates a face, whereas the calculation is for its best site. The 12 chances that H₂ or CH₄ reacts at a collision with a metal were 1.6 decades off, too high in 12, which passes (rev-vdW-DF2 was 1.0 decades off, too high in 10, and passes). The 43 full layers' densities were 27% off, which misses. On metals the outcome was right for 42 of 43 molecules that react on heating, and 18 of 27 that leave whole, which misses. Another 5 of its slowest cases hadn't ended. No rate was checked for a precursor of Mo, Ru or Hf, on a native oxide, or for any precursor on a layer.", "In r²SCAN+rVV10, 39 bound states moved by 0.02 eV on average (1% of the binding), and by 0.2 eV at most. The tops of 34 fastest reactions moved by 0.11 eV (11% of the barrier): four were lower by 0.1 to 0.5 eV, and three were higher, the worst by 0.8 and 1.2 eV. Once a slower reaction's top fell by 0.5 eV, which made it the fastest. Both searches share their potentials and their rules for sites, so they can miss the same path.", "Four cases with cobalt's spin, three of them on its oxide, were repeated in VASP as r²SCAN+rVV10 single points. Of their 14 energies, 12 agree within 0.03 eV (by 1% of their mean size, on average). The other two are 0.4 and 1.1 eV higher in VASP (32% and 24%), which kept another spin in the first, and probably another electronic state in the second. Two repeats on the metal didn't finish.", "Outside the rates, energies are electronic ones, extrapolated to no smearing, with no zero-point, thermal or entropy terms and no spin–orbit coupling. They hold for this slab and coverage, and the slab's size wasn't varied for this case.", "The face is one ideal slab, without steps, defects or impurities other than any that its description names, and it carries one such molecule in each cell.", "These are calculated steps on ideal slabs, and no forecast of whether or where a film grows, even where the methods agree. A rule that we built on such steps called 22 of 50 published cases of selective deposition rightly (44%), where always saying “no selectivity” gets 25."], "binding": {"value": {"quantity": "adsorption energy, which is negative where it binds. With its sign turned it's the barrier to desorption, if none lies in the way of adsorption", "eV": {"r²SCAN+rVV10": -1.83, "optB88-vdW": -1.43, "rev-vdW-DF2": -1.21, "RPBE": -0.29}}, "relaxed_poses_above_the_lowest_in_r²SCAN+rVV10_eV": "0.00 (it reacted), 0.03, 0.03, 0.05, 0.10, 0.16, 0.17. These are the relaxations' own energies, before any search for a lower magnetic state.", "held_by": "3 bonds between its F and the face's Co", "shortest_distances_Å": {"its F to the face's Co": 2.01}, "its_most_stretched_bond": "Mo–F, by 9%", "states": {"the surface alone": {"bonded_neighbours_Å": {"Co49": "9 Co at 2.39 to 2.46", "Co53": "9 Co at 2.39 to 2.46"}, "bader_charges_e": {"Co49": -0.02, "Co53": -0.02}, "moments_muB": {"cell": 114.56, "Co49": 1.8, "Co53": 1.8}, "work_function_eV": 5.11, "d_band_centres_from_the_fermi_level_eV": {"Co49": -1.72, "Co53": -1.72}, "cell's_moment_by_method_muB": {"r²SCAN+rVV10": 114.6, "rev-vdW-DF2": 106.6, "optB88-vdW": 106.2, "RPBE": 107.5}, "dipole_e_Å": 0.02}, "the free molecule": {"bonded_neighbours_Å": {"Mo65": "F70 1.83, F71 1.83, F67 1.83, F69 1.83, F68 1.83, F66 1.83", "F67": "Mo65 1.83", "F70": "Mo65 1.83"}, "bader_charges_e": {"Mo65": 3.25, "F67": -0.54, "F70": -0.54}, "homo_lumo_gap_eV": {"r²SCAN+rVV10": 4.87}}, "the bound molecule": {"bonded_neighbours_Å": {"Co49": "F70 2.03, 9 Co at 2.43 to 2.53", "Co53": "F67 2.01, 9 Co at 2.43 to 2.53", "Mo65": "F71 1.83, F69 1.83, F66 1.86, F68 1.97, F70 1.97, F67 1.99", "F67": "Mo65 1.99, Co53 2.01", "F70": "Mo65 1.97, Co49 2.03"}, "bader_charges_e": {"Co49": 0.2, "Co53": 0.21, "Mo65": 2.82, "F67": -0.71, "F70": -0.7, "sum over the atoms from the gas": -1.01}, "moments_muB": {"cell": 113.94, "Co49": 1.84, "Co53": 1.84, "Mo65": -0.97, "F67": -0.01, "F70": 0.0}, "work_function_eV": 5.98, "dipole_e_Å": -0.38}}, "vibrations": {"method": "r²SCAN+rVV10, harmonic, with imaginary wavenumbers written as negative", "moving_atoms": "F6Mo", "zero_point_energy_less_the_reactants_eV": -0.03, "wavenumbers_per_cm": [701, 683, 663, 488, 451, 408, 307, 296, 272, 253, 226, 224, 174, 168, 137, 113, 98, 78, 46, 39, 39]}, "positions_Å": "Co49 -3.73 9.27 12.08; Co52 -2.47 7.08 12.08; Co53 -1.20 9.27 12.08; Mo65 -2.44 8.56 15.39; F66 -3.72 7.83 16.52; F67 -1.12 9.31 14.09; F68 -2.52 7.06 14.10; F69 -1.08 7.63 16.20; F70 -3.77 9.23 14.10; F71 -2.55 10.20 16.19"}, "reactions": [{"sort": "scission of its Mo–F bond", "equation": "MoF₆ → MoF₅* + F*", "reacting_bonds": {"where_the_path's_search_began": "over one Co atom", "bonds_to_break": ["Mo65–F67"], "pairs_that_the_search_drew_together": ["Mo65–Co53", "F67–Co53"]}, "outcome": "One saddle was found on the path. The product has a lower form, which a learned potential found and DFT relaxed, and the way to it wasn't calculated. The reaction energy is that form's.", "doubts": ["Some of these results are doubtful; see the notes after them."], "values": [{"quantity": "barrier, from the bound molecule to the highest saddle", "eV": {"r²SCAN+rVV10": 0.35, "optB88-vdW": 0.72, "rev-vdW-DF2": 0.7, "RPBE": 1.06}, "agreement": "The slab's 3 methods with dispersion span 0.37 eV, or 106% of r²SCAN+rVV10's value."}, {"quantity": "energy of the highest saddle, from the reactants apart", "eV": {"r²SCAN+rVV10": -1.48, "optB88-vdW": -0.71, "rev-vdW-DF2": -0.52, "RPBE": 0.77}}, {"quantity": "reaction energy with all the products on the surface, from the reactants apart", "eV": {"r²SCAN+rVV10": -2.36, "optB88-vdW": -1.59, "rev-vdW-DF2": -1.43, "RPBE": 0.18}}], "states": [{"state": "the path's start", "is": "a minimum", "energy_eV": -1.68, "lengths_Å": {"Mo65–F67": 2.18, "Mo65–Co53": 3.27, "F67–Co53": 2.08}, "bonded_neighbours_Å": {"Co53": "F67 2.08, 9 Co at 2.36 to 2.55", "Mo65": "F66 1.84, F68 1.84, F69 1.86, F71 1.94, F70 2.06, F67 2.18", "F67": "Co53 2.08, Co58 2.15, Mo65 2.18"}, "bader_charges_e": {"Co53": 0.16, "Mo65": 2.66, "F67": -0.75, "sum over the atoms from the gas": -1.27}, "moments_muB": {"cell": 113.88, "Co53": 1.86, "Mo65": -1.26, "F67": 0.05}, "work_function_eV": 6.09, "dipole_e_Å": -0.43, "other_bonds_since_the_reactants": "Co49–F70, Co54–F71 and Co58–F67 formed"}, {"state": "the saddle", "is": "a saddle", "energy_eV": -1.48, "lengths_Å": {"Mo65–F67": 2.58, "Mo65–Co53": 2.76, "F67–Co53": 2.04}, "imaginary_wavenumber_per_cm": 81, "bonded_neighbours_Å": {"Co53": "F67 2.04, 9 Co at 2.36 to 2.58, Mo65 2.76", "Mo65": "F66 1.84, F69 1.85, F71 1.94, F68 2.02, F70 2.05, Co53 2.76, Co49 2.86", "F67": "Co58 2.03, Co53 2.04, Co57 2.09"}, "bader_charges_e": {"Co53": 0.05, "Mo65": 2.4, "F67": -0.72, "sum over the atoms from the gas": -1.51}, "moments_muB": {"cell": 114.02, "Co53": 1.77, "Mo65": -1.29, "F67": 0.09}, "work_function_eV": 6.08, "dipole_e_Å": -0.43, "other_bonds_since_the_reactants": "Co49–Mo65, Co49–F70, Co52–F68, Co54–F71, Co57–F67 and Co58–F67 formed"}, {"state": "the path's end", "is": "a minimum", "energy_eV": -1.99, "lengths_Å": {"Mo65–F67": 3.28, "Mo65–Co53": 2.78, "F67–Co53": 2.06}, "bonded_neighbours_Å": {"Co53": "F67 2.06, 9 Co at 2.39 to 2.57, Mo65 2.78", "Mo65": "F66 1.86, F69 1.87, F71 1.99, F68 2.07, F70 2.20, Co49 2.39, Co53 2.78, Co52 2.84", "F67": "Co57 1.99, Co58 2.00, Co53 2.06"}, "bader_charges_e": {"Co53": 0.14, "Mo65": 2.18, "F67": -0.69, "sum over the atoms from the gas": -1.82}, "moments_muB": {"cell": 113.92, "Co53": 1.8, "Mo65": -1.51, "F67": 0.11}, "work_function_eV": 6.22, "dipole_e_Å": -0.49, "other_bonds_since_the_reactants": "Co49–Mo65, Co49–F70, Co50–F70, Co52–Mo65, Co52–F68, Co54–F71, Co57–F67, Co58–F67 and 1 more formed"}, {"state": "the settled product", "bonded_neighbours_Å": {"Co53": "F69 2.07, 9 Co at 2.39 to 2.55, Mo65 2.87", "Mo65": "F66 1.85, F68 1.95, F69 1.96, F71 2.04, F70 2.06, Co49 2.26, Co53 2.87, Co52 2.88", "F67": "Co57 2.02, Co61 2.02, Co62 2.04"}, "bader_charges_e": {"Co53": 0.17, "Mo65": 2.15, "F67": -0.7}, "moments_muB": {"cell": 114.94, "Co53": 1.82, "Mo65": -0.63, "F67": 0.11}, "work_function_eV": 5.71, "dipole_e_Å": -0.26}], "vibrations_at_its_top": {"method": "r²SCAN+rVV10, harmonic, with imaginary wavenumbers written as negative", "moving_atoms": "F6Mo", "zero_point_energy_less_the_reactants_eV": -0.04, "wavenumbers_per_cm": [695, 634, 499, 420, 402, 393, 376, 330, 267, 243, 230, 199, 178, 171, 135, 107, 104, 74, 56, 38, -74]}, "positions_Å": {"the saddle": "Co49 1.20 0.71 12.05; Co52 2.47 -1.45 12.13; Co53 3.64 0.66 11.98; Co54 2.44 2.89 12.11; Co57 6.17 0.69 12.04; Co58 4.93 2.90 12.02; Mo65 2.61 0.73 14.54; F66 1.64 0.24 16.03; F67 4.83 1.46 13.44; F68 2.48 -1.24 14.14; F69 4.11 0.45 15.58; F70 0.66 0.91 13.92; F71 2.62 2.65 14.30", "the settled product": "Co52 2.49 -1.47 12.06; Co53 3.74 0.70 12.06; Co54 2.45 2.87 12.13; Co57 6.14 0.68 12.03; Co61 -1.19 0.71 12.04; Co62 7.38 2.90 12.04; Co64 -0.03 -1.43 12.11; Mo65 1.76 0.43 14.11; F66 0.62 1.09 15.40; F67 -2.48 1.42 13.43; F68 2.48 -1.39 14.14; F69 3.70 0.65 14.13; F70 0.14 -0.84 14.04; F71 2.11 2.44 14.07"}, "notes_on_the_results": {"doubts": ["By the path's end, Co49–Mo65, Co49–F70, Co50–F70, Co52–Mo65 and Co61–F70 formed, and Mo65–F70 parted too. The energies include that."]}}], "rates": {"about": "Rates are by transition-state theory, from each named method's energies on r²SCAN+rVV10's structures, with a value for each temperature. The spread is the range of the methods' logarithms. rev-vdW-DF2 and optB88-vdW are close kin, so their agreement shows little. Gases are ideal, with their translation, rigid rotation, symmetry number and spin. Calculated vibrations are r²SCAN+rVV10's harmonic ones, of the whole molecule and of the surface's light atoms that it engages. A small imaginary one counts as real, and any under 50 cm⁻¹ is raised to that. Every site is taken to cover 0.2 nm², to match the calculated one, to ignore its neighbours and to trap each molecule that strikes it while it's empty. Desorption follows from that by detailed balance. “At once” marks a constant over kT/h, about 10¹³ s⁻¹, where this theory fails and no spread is given. A reaction's rate is how fast an unreacted site is converted for good, if that were its only reaction. A product can fall back until its by-product leaves, or until a further step uses it up, which is assumed to take a second. Only the time that a site spends unreacted is counted, so a rate can exceed that step's. The rate includes the wait for a molecule, so it can't exceed the collisions, and methods that all reach that limit may still differ on the barrier. Tunnelling, other conformers and a weakly bound molecule's free gliding are left out, so the spread isn't the whole error. These are single steps on an ideal face, and not rates of growth.", "celsius": [150, 250, 350, 450], "gas_pressure_Pa": 10, "log10_collisions_with_a_site_per_second": [4.2, 4.2, 4.2, 4.1], "the_whole_molecule": {"vibrations": "calculated", "entropy_of_adsorption_J_per_mol_K_at_250_C_and_1_bar": -147, "desorption": {"log10_prefactor_per_second_at_250_C": 15.7, "arrhenius_activation_energy_eV_at_250_C": {"r²SCAN+rVV10": 1.74, "rev-vdW-DF2": 1.13, "optB88-vdW": 1.34}, "log10_rate_constant_per_second": {"r²SCAN+rVV10": [-5.1, -1.1, 1.6, 3.5], "rev-vdW-DF2": [2.2, 4.8, 6.5, 7.8], "optB88-vdW": [-0.4, 2.7, 4.8, 6.2], "spread": [7.3, 5.9, 4.9, 4.3]}}, "log10_share_of_sites_taken_if_it_did_not_react": {"r²SCAN+rVV10": [0.0, 0.0, 0.0, -0.1], "rev-vdW-DF2": [0.0, -0.7, -2.4, -3.6], "optB88-vdW": [0.0, 0.0, -0.7, -2.1], "spread": [0.0, 0.7, 2.4, 3.5]}}, "reactions": [{"equation": "MoF₆ → MoF₅* + F*", "note": "By r²SCAN+rVV10 at 350 °C its product mostly falls back, so its rate rests on the assumed further step, and would be higher if that is quicker, as when its parts move apart on the metal or one of them desorbs.", "vibrations": "calculated", "over_its_transition_state_from_the_bound_molecule": {"log10_prefactor_per_second_at_250_C": 12.3, "arrhenius_activation_energy_eV_at_250_C": {"r²SCAN+rVV10": 0.34, "rev-vdW-DF2": 0.69, "optB88-vdW": 0.71}, "log10_rate_constant_per_second": {"r²SCAN+rVV10": [8.3, 9.1, 9.6, 10.0], "rev-vdW-DF2": [4.1, 5.7, 6.8, 7.5], "optB88-vdW": [3.9, 5.5, 6.6, 7.4], "spread": [4.4, 3.6, 3.0, 2.6]}}, "log10_reverse_rate_constant_per_second": {"r²SCAN+rVV10": [3.2, 5.2, 6.5, 7.5], "rev-vdW-DF2": [2.7, 4.8, 6.2, 7.3], "optB88-vdW": [3.2, 5.2, 6.5, 7.5], "spread": [0.5, 0.4, 0.3, 0.2]}, "log10_rate_of_first_reaching_its_product_per_site_per_second": {"r²SCAN+rVV10": [4.2, 4.2, 4.2, 4.1], "rev-vdW-DF2": [3.9, 4.1, 4.0, 3.7], "optB88-vdW": [3.7, 4.2, 4.2, 4.1], "spread": [0.5, 0.1, 0.2, 0.4]}, "log10_rate_per_site_per_second": {"r²SCAN+rVV10": [4.2, 3.7, 3.0, 2.4], "rev-vdW-DF2": [1.4, 0.2, -1.9, -3.3], "optB88-vdW": [0.7, 0.3, -0.6, -2.2], "spread": [3.5, 3.5, 4.9, 5.7]}}]}, "run_times": ["placing of the adsorbate's starts, by geometry alone: 3 s on 4 vCPUs (AMD EPYC).", "relaxations with a learned potential, and not DFT, 2 runs (71 atoms): 2 to 25 s each on one shared H100.", "anneals by molecular dynamics, and relaxations with a learned potential, and not DFT, 2 runs (71 atoms): 34 to 80 s each on one shared H100.", "search for poses with the learned potential PET-MAD-S 1.6.0 and D3 (71 atoms): 974 s on 16 vCPUs (AMD EPYC).", "search for poses with the learned potential PET-OMat-S 1.0.0 and D3 (71 atoms): 596 s on 16 vCPUs (AMD EPYC).", "r²SCAN+rVV10 relaxation in our DFT code, with the learned potential PET-OMat choosing the steps (64 atoms): 748 s on 16 vCPUs (Intel Xeon).", "r²SCAN+rVV10 single point in our DFT code, with a search for lower electronic states, 6 runs (64 to 71 atoms): 399 to 919 s each on 16 vCPUs (AMD EPYC, Intel Xeon).", "r²SCAN+rVV10 relaxation of a molecule in our DFT code, with the learned potential PET-MAD choosing the steps (7 atoms): 32 s on 8 vCPUs (AMD EPYC).", "r²SCAN+rVV10 single point of a molecule in our DFT code, with a search for lower electronic states (7 atoms): 32 s on 8 vCPUs (AMD EPYC).", "r²SCAN+rVV10 relaxation in our DFT code, with the learned potential PET-MAD choosing the steps, 8 runs (71 atoms): 822 to 11,276 s each on 16 vCPUs (AMD EPYC, Intel Xeon).", "search for the step's paths with the learned potential PET-MAD and D3(BJ) (71 atoms): 1,971 s on 32 vCPUs (Intel Xeon).", "r²SCAN+rVV10 search for saddles and their ends in our DFT code, with the learned potential PET-MAD choosing the steps (71 atoms): 5,532 s on 32 vCPUs (AMD EPYC).", "rev-vdW-DF2 single point in our DFT code, with a search for lower electronic states, 3 runs (64 to 71 atoms): 172 to 757 s each on 16 vCPUs (AMD EPYC, Intel Xeon).", "optB88-vdW single point in our DFT code, with a search for lower electronic states, 3 runs (64 to 71 atoms): 202 to 720 s each on 16 vCPUs (AMD EPYC, Intel Xeon).", "RPBE single point in our DFT code, with a search for lower electronic states, 3 runs (64 to 71 atoms): 142 to 706 s each on 16 vCPUs (AMD EPYC, Intel Xeon).", "rev-vdW-DF2 single point of a molecule in our DFT code, with a search for lower electronic states (7 atoms): 16 s on 8 vCPUs (AMD EPYC).", "optB88-vdW single point of a molecule in our DFT code, with a search for lower electronic states (7 atoms): 19 s on 8 vCPUs (AMD EPYC).", "RPBE single point of a molecule in our DFT code, with a search for lower electronic states (7 atoms): 15 s on 8 vCPUs (AMD EPYC).", "rev-vdW-DF2 single points on 3 structures in our DFT code, with a search for lower electronic states (71 atoms): 4,229 s on 16 vCPUs (Intel Xeon).", "optB88-vdW single points on 3 structures in our DFT code, with a search for lower electronic states (71 atoms): 1,914 s on 16 vCPUs (AMD EPYC).", "RPBE single points on 3 structures in our DFT code, with a search for lower electronic states (71 atoms): 1,125 s on 16 vCPUs (AMD EPYC).", "r²SCAN+rVV10 force constants by finite differences in our DFT code, 6 runs (71 atoms): 2,306 to 10,721 s each on 16 vCPUs (AMD EPYC, Intel Xeon).", "r²SCAN+rVV10 force constants by finite differences in our DFT code (7 atoms): 161 s on 8 vCPUs (AMD EPYC)."]}